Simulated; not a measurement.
{"reaction": "CuCl(PEt3) → CuCl + PEt3", "what": "Loss of PEt3 from chloro(triethylphosphine)copper as a neutral molecule, in the gas", "ligands": {"PEt3": "triethylphosphine"}, "about": "Each species is calculated as one uncharged molecule in vacuum, in its lowest form found, whatever its form in a real solid, liquid or vapour. Molecules are chosen to fill series, and some have never been made.", "series": ["Loss of PEt3 from MCl(PEt3) as a neutral molecule, in the gas", "Loss of L from CuClL as a neutral molecule, in the gas", "Loss of PEt3 from Cu(PEt3)Z as a neutral molecule, in the gas"], "method": {"program": "The DFT code, in Gaussian basis sets, with all electrons and scalar relativity (X2C).", "structures": "Shapes, conformers and spins were searched with the learned potential OrbMol-v2. The lowest few of each spin were then relaxed in PBE0-D3(BJ), which also gave the harmonic vibrations. That used x2c-TZVPPall on C and H, and the energies' basis on other atoms.", "energies": "Single points on those structures, each with a search for lower electronic states, in x2c-TZVPPall (quadruple zeta from K on) with added diffuse functions, and with no counterpoise correction. Open shells are unrestricted, and so is a singlet where that lowers it. Each species has the spin that is lowest in ωB97M-V, which is the main method. ωB97M(2) is a double hybrid. Its second-order term can fail badly for a partly filled d shell, above all in the first row.", "CCSD(T)": "On restricted Hartree–Fock orbitals, in x2c-TZVPPall, plus MP2's change on going to x2c-QZVPPall with added diffuse functions. Hf to Hg instead have cc-pwCVTZ-PP and cc-pwCVQZ-PP, with core potentials. The valence is correlated, with any shells just under it, and the rest is frozen. It isn't extrapolated to a complete basis.", "thermal_terms": "An ideal gas at 1 bar, of rigid rotors with PBE0-D3(BJ)'s unscaled harmonic vibrations. The entropy of modes under about 100 cm⁻¹ is damped by Grimme's formula. Only one conformer counts, so entropies and free energies of floppy molecules are rough. All the methods share these terms, and the spin–orbit shift.", "charges_and_bond_orders": "Intrinsic charges and spin populations come from the DFT code's own form of intrinsic atomic orbitals, and bond orders are Wiberg–Mayer indices in similar orbitals.", "spin_orbit_coupling": "Only degenerate radicals' first-order lowering is counted, from their PBE0 orbitals, or for a free atom from the DFT code's built-in PBE atom."}, "check_against_measurements": "On 25 measured binding enthalpies of neutral ligands (mostly CO on transition metals, and amines and ethers on group 13), ωB97M-V is off by a mean of 13 kJ/mol (12%), and misses the marks that were set beforehand. Its changes between like molecules are 52% off, and 23 of the 27 clear ones have the right sign. The other methods' mean errors are PBE0-D3(BJ) 14% (a miss), r²SCAN-D4 17% (a miss), ωB97M(2) 27% (a miss), CCSD(T) 9.9% on 18. CCSD(T)'s leaves out 2 cases with a free Cu atom or opposed spins, withheld by a rule made after this check showed that such values can be far off.", "check_of_the_search": "Of 139 random reactions that were searched again, with 2.5 times the effort and other random starts, 0 of 263 species and 2 of 32 saddles came out over 4 kJ/mol lower. The largest fall in a barrier was 41 kJ/mol (13%). The reaction enthalpies moved by a mean of 0.1 kJ/mol (0.04%). That leaves out 1 whose repeat hadn't ended.", "doubts": ["Some of these results are doubtful; see the notes after them."], "products_less_reactants": {"enthalpy_at_298_K_kJ_per_mol": {"ωB97M-V": 216.9, "PBE0-D3(BJ)": 232.7, "r²SCAN-D4": 258.8, "ωB97M(2)": 250.7, "CCSD(T)": 245.8}, "agreement": "The 5 values agree on its sign. They span 42 kJ/mol, or 19% of ωB97M-V's.", "its_parts_kJ_per_mol": {"ωB97M-V electronic energy": 223.4, "spin–orbit shift": 0.0, "PBE0-D3(BJ) zero-point energy": -6.2, "heating to 298 K": -0.3}, "PBE0-D3(BJ)_entropy_at_298_K_J_per_mol_K": 155, "ωB97M-V_Gibbs_energy_at_1_bar_kJ_per_mol": {"298 K": 171, "500 K": 137, "700 K": 104}, "D3(BJ)_dispersion's_part_of_PBE0's_value_kJ_per_mol": 16.3}, "the_broken_bond_in_PBE0-D3(BJ)": {"ligand": "PEt3", "distances_Å": {"Cu–P": 2.146}, "bond_order": 0.52, "relaxed_force_constant_N_per_m": 168, "ligand's_intrinsic_charge_e": 0.24, "ligand's_Bader_charge_e": 0.29, "electronic_energy_to_part_the_unrelaxed_fragments_kJ_per_mol": 246, "their_relaxation_afterwards_kJ_per_mol": {"the rest": -1, "the ligand": -7}}, "ceilings_on_the_rate": {"method": "A rough ceiling, as no path was searched: the equilibrium constant, times the rate at which the two products would rejoin if every collision of hard spheres 5 Å across did so, and at most kT/h. A barrier to rejoining, a change of spin or the need to line up makes the real rate lower, perhaps by powers of ten. It's the forward rate alone, in the high-pressure limit, so a small molecule at a reactor's pressure can be far slower, and a surface far faster. The rates aren't checked against measurements, and an error of 10 kJ/mol changes one 8-fold at 300 °C. The methods share their entropies, whose error can be tenfold too, and isn't in the spread.", "200 °C": {"log10_of_the_rate_per_s": {"ωB97M-V": -5.9, "PBE0-D3(BJ)": -7.7, "r²SCAN-D4": -10.6, "ωB97M(2)": -9.7, "CCSD(T)": -9.1}, "spread_across_methods_in_powers_of_ten": 4.6, "in_ωB97M-V": {"set_by": "the products' parting", "ΔH_kJ_per_mol": 215, "log10_of_the_prefactor_of_exp(−ΔH/RT)_per_s": 17.8}}, "300 °C": {"log10_of_the_rate_per_s": {"ωB97M-V": -1.7, "PBE0-D3(BJ)": -3.2, "r²SCAN-D4": -5.6, "ωB97M(2)": -4.8, "CCSD(T)": -4.4}, "spread_across_methods_in_powers_of_ten": 3.8, "in_ωB97M-V": {"set_by": "the products' parting", "ΔH_kJ_per_mol": 214, "log10_of_the_prefactor_of_exp(−ΔH/RT)_per_s": 17.8}}, "400 °C": {"log10_of_the_rate_per_s": {"ωB97M-V": 1.2, "PBE0-D3(BJ)": 0.0, "r²SCAN-D4": -2.0, "ωB97M(2)": -1.4, "CCSD(T)": -1.0}, "spread_across_methods_in_powers_of_ten": 3.3, "in_ωB97M-V": {"set_by": "the products' parting", "ΔH_kJ_per_mol": 213, "log10_of_the_prefactor_of_exp(−ΔH/RT)_per_s": 17.7}}}, "species": [{"species": "CuCl(PEt3)", "name": "chloro(triethylphosphine)copper", "formula": "C6H15ClCuP", "spin": "singlet", "starts_relaxed": {"by the learned potential": 48, "by DFT, until clearly higher": 3}, "in_PBE0-D3(BJ)": {"bonds_to_the_centre": [{"ligand": "Cl", "count": 1, "distances_Å": {"Cu–Cl": 2.081}, "bond_order": 0.47, "relaxed_force_constant_N_per_m": 213, "ligand's_intrinsic_charge_e": -0.71}, {"ligand": "PEt3", "count": 1, "distances_Å": {"Cu–P": 2.146}, "bond_order": 0.52, "relaxed_force_constant_N_per_m": 168, "ligand's_intrinsic_charge_e": 0.24}], "angles_degrees": {"Cl–Cu–P": [180]}, "centre's_charge_e": {"intrinsic": 0.46, "Bader": 0.38}, "dipole_moment_D": 8.89, "highest_filled_level_eV": -6.71, "orbital_gap_eV": 6.2, "zero_point_energy_kJ_per_mol": 530.7, "entropy_at_298_K_J_per_mol_K": 492, "strongest_harmonic_infrared_bands_[cm⁻¹,km/mol]": [[759, 38], [773, 46], [1494, 44], [3052, 92], [3132, 100]], "atoms_Å": "Cu 0.000 0.000 0.000; Cl -1.442 -1.463 -0.331; C -0.343 3.564 0.818; C 0.933 2.928 1.346; P 1.492 1.504 0.342; C 2.164 2.283 -1.171; C 2.661 1.271 -2.192; C 2.984 0.916 1.223; C 2.663 0.186 2.518; H -1.153 2.834 0.767; H -0.665 4.379 1.468; H -0.206 3.978 -0.182; H 0.773 2.550 2.359; H 1.750 3.655 1.399; H 2.958 2.978 -0.877; H 1.356 2.882 -1.598; H 3.013 1.776 -3.093; H 3.490 0.678 -1.804; H 1.865 0.582 -2.479; H 3.639 1.775 1.400; H 3.508 0.249 0.535; H 2.010 -0.668 2.333; H 3.576 -0.183 2.988; H 2.164 0.837 3.237"}}, {"species": "CuCl", "name": "copper monochloride", "formula": "ClCu", "spin": "singlet", "spins_tried": ["singlet", "triplet"], "starts_relaxed": {"by the learned potential": 14, "by DFT, until clearly higher": 2}, "in_PBE0-D3(BJ)": {"bonds_to_the_centre": [{"ligand": "Cl", "count": 1, "distances_Å": {"Cu–Cl": 2.05}, "bond_order": 0.71, "relaxed_force_constant_N_per_m": 229, "ligand's_intrinsic_charge_e": -0.6}], "centre's_charge_e": {"intrinsic": 0.6, "Bader": 0.56}, "dipole_moment_D": 4.89, "highest_filled_level_eV": -7.52, "orbital_gap_eV": 4.52, "zero_point_energy_kJ_per_mol": 2.5, "entropy_at_298_K_J_per_mol_K": 237, "strongest_harmonic_infrared_bands_[cm⁻¹,km/mol]": [[414, 19]], "atoms_Å": "Cu 0.000 0.000 0.000; Cl -1.298 -1.571 -0.228"}}, {"species": "PEt3", "name": "triethylphosphine", "formula": "C6H15P", "smiles": "CCP(CC)CC", "spin": "singlet"}], "notes_on_the_results": {"doubts": ["ωB97M-V's reaction energy is 29 kJ/mol below CCSD(T)'s 252 (both electronic), so the main value is unsure."]}, "run_times": ["search over shapes, conformers and spins, with the learned potential OrbMol-v2, 3 runs (2 to 24 atoms): 16 to 190 s each on 4 vCPUs (AMD EPYC).", "PBE0-D3(BJ) relaxations and vibrations, in the DFT code, 2 runs (22 to 24 atoms): 71 to 392 s each on 8 vCPUs (AMD EPYC).", "single points in four functionals, with PBE0's charges and bond orders, in the DFT code, 2 runs (22 to 24 atoms): 69 to 167 s each on 8 vCPUs (AMD EPYC).", "PBE0-D3(BJ) relaxations and vibrations, in the DFT code (2 atoms): 40 s on 4 vCPUs (AMD EPYC).", "single points in four functionals, with PBE0's charges and bond orders, in the DFT code (2 atoms): 79 s on 4 vCPUs (AMD EPYC).", "CCSD(T) in a triple-zeta basis, and MP2 in a quadruple-zeta one, in the DFT code (24 atoms): 28 s on one H200.", "CCSD(T) in a triple-zeta basis, and MP2 in a quadruple-zeta one, in the DFT code (2 atoms): 8 s on 4 vCPUs (AMD EPYC).", "CCSD(T) in a triple-zeta basis, and MP2 in a quadruple-zeta one, in the DFT code (22 atoms): 247 s on 16 vCPUs (AMD EPYC).", "PBE0-D3(BJ) single points of the two unrelaxed fragments, in the DFT code (2 atoms): 15 s on 8 vCPUs (AMD EPYC)."]}